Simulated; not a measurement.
{"formula": "Hf2SnB", "space_group": "R-3m", "property": "orbital make-up of the electronic states", "method": {"name": "r²SCAN, with Löwdin's projections of the states", "program": "our DFT code", "known_error": "In our tests on 61 crystals, our DFT code and VASP agreed within 0.05 eV on a centre and 1 point on a share nine times in ten, but another choice of orbitals often changes a share by 10 to 60% of itself, and typically moves a centre by 0.1 eV, or by 0.3 for an early metal's d and 0.7 for a metal's p."}, "notes": ["Our DFT code projects the states on free atoms' orbitals, made orthogonal by Löwdin's method, and our own script averages over energy, so counts and shares are approximate.", "A shell's centre is the mean energy of the middle 80% of its filled states, over all its element's atoms, and its marks are the means around their 10% and 90% points. Its count includes its share of the bonds, so a formally empty shell has one too.", "Energies are from the Fermi level, and states are counted down to −17 eV. A shell may have gaps between its marks, so its centre is a mean and needn't be a level. Weight in a distant band can pull a mark far out, and the centre too.", "Densities of states are of both spins, and are converged to about 5%, except beside narrow peaks and in dips. Those at the Fermi level are averaged over about 0.1 eV, so beside a steep edge they take in its tail.", "The rest of the states lies in shells that aren't named, such as most elements' outer s, or in no orbital, as between the atoms. Most metals' empty p shells aren't projected on, so their neighbours' counts and shares take in part of that weight.", "These states are calculated without spin–orbit coupling, which would split Hf 5d and Sn 5p."], "structure": {"cell": {"a": 3.437, "c": 21.928}, "sites": [["Hf", "6c", 0, 0, 0.2237], ["Sn", "3a", 0, 0, 0], ["B", "3b", 0, 0, 0.5]], "relaxed_in": "r²SCAN", "starting_structure": "a calculated one from the Alexandria database"}, "values": {"filled_shells": {"Hf 5d": {"electrons_per_atom": 2.9, "centre_eV": -2.3, "lower_mark_eV": -6.4, "upper_mark_eV": -0.7}, "Sn 5s": {"electrons_per_atom": 1.4, "centre_eV": -7.36, "lower_mark_eV": -9.7, "upper_mark_eV": -3.5}, "Sn 5p": {"electrons_per_atom": 2.8, "centre_eV": -2.65, "lower_mark_eV": -6.6, "upper_mark_eV": -0.8}, "B 2p": {"electrons_per_atom": 2.7, "centre_eV": -2.03, "lower_mark_eV": -4.2, "upper_mark_eV": -1.0}}, "states_at_the_fermi_level_per_eV_per_atom": 0.24, "mean_states_per_eV_per_atom_in_ranges_from_the_fermi_level": {"−1.5 to 0 eV": 0.69, "−0.3 to 0 eV": 0.28, "0 to 0.3 eV": 0.21, "0 to 1.5 eV": 0.42}, "shares_at_the_fermi_level_percent": {"Hf 5d": 71, "Sn 5p": 18, "B 2p": 6, "Sn 5s": 2, "the rest": 3}, "states_at_the_fermi_level_per_eV_per_atom_of_its_element": {"Hf 5d": 0.34, "Sn 5s": 0.017, "Sn 5p": 0.17, "B 2p": 0.055}}, "ground_state": {"method": "r²SCAN", "program": "our DFT code", "energy_above_hull_meV_per_atom": 110, "magnetic_order": "none"}, "notes_on_the_results": {"notes": ["Within 1.5 eV of the Fermi level the density of states, per eV and atom and averaged over about 0.1 eV, is highest (1.32) at −1.10 eV. It stays above half of that from −1.93 to −0.88 eV, which reaches beyond those 1.5 eV. Within 1.5 eV of the Fermi level it is lowest (0.20) at +0.25 eV."]}, "run_times": {"this_property": ["Our DFT code, r²SCAN single point with density of states (4 atoms, 12×12×12 k-mesh, 22×22×22 k-mesh for the density of states): 14 s on 16 vCPUs (Intel Xeon)."]}}